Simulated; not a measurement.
{"formula": "V13Al3", "space_group": "Amm2", "property": "magnetocrystalline anisotropy and orbital moments", "method": {"name": "r²SCAN with spin–orbit coupling, in the projected form, by second variation, summed by tetrahedra, without the spins' canting", "program": "dft", "known_error": "On 20 ferromagnetic metals in our tests, given their measured structures and orders, it had the measured easy direction for 16 and the anisotropy constant within a factor of two for 10, but another order can reverse its sign. r²SCAN has no unique form for spins that can tilt. On 60 random magnets with small cells, in the DFT code but with smearing, older PAW data and coarser k-meshes, the spin–orbit part in its multicollinear form, which we trust less, differed from the projected form's by a median of 21%, and had the other sign for 6."}, "notes": ["In the calculated order, spins are opposed in all of the V3–V6 pairs at 2.89 Å and in all of the V1–V5 pairs at 2.89 Å. An element's sites are numbered as they come in the structure. The real crystal's pattern can be another.", "The anisotropy is for 0 K, and includes the dipolar energy. We haven't tested the orbital moments against measurements.", "The remaining notes are on the crystal's structure and ground state.", "r²SCAN can give a metal moments that are too large, or that the real one lacks, and can choose the wrong order."], "caution": "Some of these results are doubtful; see the notes after them.", "values": {"anisotropy_constant_MJ_per_m3": 0.015, "anisotropy_energy_meV_per_magnetic_atom": 0.003, "easy_axis": "c", "hard_axis": "b", "direction_is_clear_of_the_k_point_error": false, "spin_magnetisation_T": 0.06, "orbital_moments_μB": {"spins along c": {"V1": -0.019, "V2": -0.015, "V3": -0.009, "V4": -0.003, "V5": -0.013, "V6": -0.012}, "spins along a": {"V1": -0.017, "V2": -0.013, "V3": -0.012, "V4": -0.002, "V5": -0.013, "V6": -0.012}}}, "structure": {"cell": {"a": 6.088, "b": 8.543, "c": 8.501}, "sites": [["V", "2a", 0, 0, -0.0014], ["V", "2a", 0, 0, 0.4826], ["V", "2b", 0.5, 0, 0], ["V", "4c", 0.2471, 0, 0.2376], ["V", "4d", 0, 0.2417, 0.2363], ["V", "4e", 0.5, 0.2398, 0.2393], ["V", "8f", 0.2471, 0.248, 0.9917], ["Al", "2b", 0.5, 0, 0.4853], ["Al", "4c", 0.249, 0, 0.7441]], "relaxed_in": "r²SCAN", "starting_structure": "a calculated one from the Alexandria database"}, "ground_state": {"method": "r²SCAN", "program": "dft", "energy_above_hull_meV_per_atom": 87, "magnetic_order": "ferrimagnetic"}, "notes_on_the_results": {"notes": ["Spin–orbit coupling is added to the collinear state by second variation. In r²SCAN the spin moments within atomic spheres are V1 1.28, V2 0.99, V3 −0.83, V4 −0.13, V5 −0.98, V6 0.86, Al1 −0.03 μB.", "The easiest direction comes out as c. Spins along a cost 0.0030 meV per magnetic atom more, and along b, the hardest, 0.0037. The barrier between the first two is K = 0.0151 MJ/m³, to within about 0.0170 from the k-points and how they are summed. K is too near its error, so which direction is easier isn't settled.", "In meV per magnetic atom, the energy along a less that along c is made of +0.0051 from spin–orbit coupling in second variation with smearing, −0.0011 from removing the smearing and −0.0010 from the dipolar fields between the atoms (without a sample's shape). Half the change in each element's spin–orbit energy is V +0.0050, Al +0.0001. That splits what two elements cause together equally between them, and would add up to the first part if second order were exact.", "Orbital moments are means over a site's atoms, projected on orthogonalised (Löwdin) atomic orbitals, in second variation, and positive where parallel to the atom's spin.", "The anisotropy field 2|K|/M would be 0.62 T and the hardness 2.24, but no field, magnetic hardness or energy product is given as a value, since K's sign isn't settled.", "The dipolar part is summed over the spin density of the run without spin–orbit coupling. It leaves out each atom's field on itself, taking an atom to be all the points that lie nearest to it.", "In its projected form, r²SCAN sees the spin density only along the direction that is being tested, so a tilt of the spins away from that direction has no exchange field. Symmetry lets the spins cant when they lie along some of these directions. The projected form leaves out the energy of that canting, which can exceed the whole anisotropy, and reverse its sign.", "The finest k-mesh has 1,728 points. The directions' energies are summed on it by tetrahedra, which have no smearing but converge more slowly with the k-mesh. The density, the spin and orbital moments and the elements' shares have a Gaussian smearing of 0.1 eV. The PAW data and the cutoff, of 429 eV, are the defaults of the DFT code.", "The remaining notes are on the crystal's structure and ground state.", "Another structure of this formula, one built by analogy with a form of V₁₃Ga₃, in space group Amm2 too but with its atoms arranged differently, lies 60 meV per atom below the crystal."]}, "run_times": {"this_property": ["r²SCAN single point (16 atoms, 216 k-points, spin-polarised): 82 s on 8 vCPUs (Intel Xeon).", "NumPy and SciPy, dipolar sum over the spin density: 10 s on 8 vCPUs (Intel Xeon).", "r²SCAN single point with force-theorem magnetic anisotropy, continued from the converged state (16 atoms, 216 k-points, 1,728-point k-mesh for the non-self-consistent bands, spin-polarised): 10 min on 8 vCPUs (Intel Xeon).", "Together these used 96 vCPU-minutes."]}}